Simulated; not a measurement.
{"formula": "Nb5Pt4Au", "space_group": "P4/mmm", "property": "plasma frequency and Fermi velocity", "method": {"name": "r²SCAN", "program": "The DFT code and BoltzTraP2 26.3.1", "known_error": "In our tests on 28 metals, its plasma frequencies missed the measured ones by 13% in the median and were mostly too high, most of all in the magnets Fe and FeSn, at 1.7 and 2.6 times the measured."}, "notes": ["BoltzTraP2 interpolated the bands from 2091 irreducible k-points. The sums over the Fermi surface are at 300 K, without spin–orbit coupling. The plasma frequency is Drude's, unscreened. All electrons are taken to have one mean free path λ, which isn't calculated. Correlations that make electrons heavier are left out."], "values": {"plasma_frequency_eV": 5.89, "rms_fermi_velocity_1e5_m_per_s": 6.14, "resistivity_times_mean_free_path_1e-16_ohm_m2": 9.55, "lowest_plasma_frequency_eV": 4.44, "highest_plasma_frequency_eV": 6.49, "resistivity_times_mean_free_path_along_best_axis_1e-16_ohm_m2": 8.09, "resistivity_times_mean_free_path_along_worst_axis_1e-16_ohm_m2": 14.9}, "structure": {"cell": {"a": 2.813, "c": 20.711}, "sites": [["Nb", "1a", 0, 0, 0], ["Nb", "2g", 0, 0, 0.1979], ["Nb", "2g", 0, 0, 0.3951], ["Pt", "2h", 0.5, 0.5, 0.0991], ["Pt", "2h", 0.5, 0.5, 0.297], ["Au", "1d", 0.5, 0.5, 0.5]], "relaxed_in": "r²SCAN", "starting_structure": "a calculated one from the Alexandria database"}, "ground_state": {"method": "r²SCAN", "program": "dft", "energy_above_hull_meV_per_atom": 11, "magnetic_order": "none"}, "notes_on_the_results": {"notes": ["The plasma frequency is 6.49 eV in the ab plane and 4.44 along c, with a root mean square of 5.89. On their own k-mesh, these sums have 0.58 states per eV and atom at the Fermi level.", "The resistivity times λ is 8.09 × 10⁻¹⁶ Ω m² in the ab plane and 14.9 along c, with a harmonic mean of 9.55."]}, "run_times": {"this_property": ["r²SCAN single point with band energies (10 atoms, 288 k-points, bands at 70 k-points): 22 s on 4 vCPUs (AMD EPYC).", "r²SCAN single point with band energies, 10 runs (10 atoms, 288 k-points): from 10 s (bands at 155 k-points) to 24 s (bands at 855 k-points) on 16 vCPUs (AMD EPYC), summing to 2.6 min.", "BoltzTraP2, band interpolation and Boltzmann transport, 5 runs (10 atoms, 14 bands): from 10 s (70 irreducible k-points) to 44 s (2,091 irreducible k-points) on 4 vCPUs (AMD EPYC), summing to 99 s.", "Together these used 49 vCPU-minutes."]}}